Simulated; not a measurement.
{"formula": "Ba4Au3Br", "space_group": "Cmmm", "property": "Mössbauer parameters", "of": {"nucleus": "197Au"}, "method": {"name": "r²SCAN", "program": "dft", "known_error": "Those of linear gold(I) were 11 to 38% too small, and those of square-planar gold(III) up to 1.9 mm/s off, most of all where the measured one is near zero."}, "notes": ["Spin–orbit coupling is left out, which can move the gradients at and beside Au. In our tests it moved some heavy elements' by next to nothing, and Bi's in Bi₂Se₃ by over half.", "The line was fitted to shifts from −1.47 to +2.45 mm/s, so one outside that range may be further off."], "caution": "Some of these results are doubtful; see the notes after them.", "structure": {"cell": {"a": 9.61, "b": 13.455, "c": 4.68}, "sites": [["Ba", "4g", 0.2632, 0, 0], ["Ba", "4j", 0, 0.2578, 0.5], ["Au", "2c", 0.5, 0, 0.5], ["Au", "4e", 0.25, 0.25, 0], ["Br", "2d", 0, 0, 0.5]], "relaxed_in": "r²SCAN", "starting_structure": "a calculated one from the Alexandria database"}, "values": {"sites": {"Au1": {"isomer_shift_mm_per_s": null, "quadrupole_splitting_mm_per_s": -0.15}, "Au2": {"isomer_shift_mm_per_s": null, "quadrupole_splitting_mm_per_s": -0.52, "Vzz_1e21_V_per_m2": -4.93, "asymmetry": 0.09, "Vzz_axis": "at 72° to its shortest bond (to Ba)"}}}, "ground_state": {"method": "r²SCAN", "program": "dft", "energy_above_hull_meV_per_atom": 14, "magnetic_order": "none"}, "notes_on_the_results": {"notes": ["The parameters are for atoms at rest. Velocities are for the γ ray of 77.3 keV. The splitting has the sign of eQVzz, for the ground level's tabulated quadrupole moment Q of +547 mb (Stone, IAEA, INDC(NDS)-0833, 2021). A site's number counts its element's sites in the structure's order.", "At Au1 the isomer shift comes out as +8.81 mm/s.", "At Au1, a coarser mesh of k-points changes the quadrupole splitting by 0.06 mm/s.", "So its gradient, in 10²¹ V/m², isn't given as a value: Vzz = −1.38 along c and η = 0.52.", "At Au2 the isomer shift comes out as +8.28 mm/s.", "At Au2, a coarser mesh of k-points changes the quadrupole splitting by 0.03 mm/s.", "By Löwdin's projections in the DFT code, Au1's d orbitals hold 9.70 electrons, and dxy + dx²−y² − (dxz + dyz)/2 − dz² is 0.00, with z along the axis of Vzz; Au2's d orbitals hold 9.74 electrons, and dxy + dx²−y² − (dxz + dyz)/2 − dz² is 0.00, with z along the axis of Vzz. These counts move charge from anions to cations, so they compare only between sites with like neighbours, and to about 0.03 electron. A positive imbalance makes Vzz more positive, but uneven p orbitals, which aren't counted, often outweigh it.", "The isomer shift is against a source in Pt, from the density at the nucleus by a straight line that is fitted to the measured shifts of 12 sites. It misses those by nearly a fifth of their range, so the shift isn't given as a value."]}, "run_times": {"this_property": ["r²SCAN single point with electric field gradients (8 atoms, 1,296 k-points): 3.6 min on 4 vCPUs (Intel Xeon).", "r²SCAN single point with electric field gradients on a coarser k-mesh as a check (8 atoms, 660 k-points): 46 s on 4 vCPUs (Intel Xeon).", "r²SCAN single point (8 atoms, 300 k-points): 44 s on 4 vCPUs (Intel Xeon).", "Together these used 21 vCPU-minutes."]}}